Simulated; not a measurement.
{"formula": "TaMnNi14", "space_group": "P4/mmm", "property": "magnetic ground state among collinear orders", "method": {"name": "r²SCAN", "program": "dft", "known_error": "On metals of V to Ni other than oxides and halides in our tests, it told rightly whether a magnet has a net moment or is an antiferromagnet in 82 of 96, made strong magnets' net moments 14% too large on average, and gave moments to 13 of 22 that have no magnetic order. Its competing phases and elements may have used any of our builds. Put on one zero, their energies agreed within 0.13 meV per atom in nine of ten, but about one magnetic run in fifty ended in another state."}, "notes": ["The moments are spins alone, and a site's is that within a sphere whose radius is about 0.4 of its atom's shortest bond.", "A label such as Ni1 counts that element's sites, in the structure's order.", "The values with spin–orbit coupling rest on a further run, with no atom moved and the spins started along c. All the others leave it out.", "Moments that are too large can reverse the polarisation's sign, as they do in iron.", "In our tests r²SCAN made most magnetic metals' net moments too large, a few by over half. A weak moment can be several times too large, and even a large one may not be real."], "caution": "Some of these results are doubtful; see the notes after them.", "values": {"magnetic_order": "ferromagnetic", "kind_of_order_is_decided_in_this_method": true, "net_moment_μB_per_formula_unit": 11.11, "magnetisation_T": 0.73, "site_moments_μB": {"Ta": -0.16, "Mn": 3.65, "Ni1": 0.93, "Ni2": 0.76, "Ni3": 0.77, "Ni4": 0.34, "Ni5": 0.57}, "spin_polarisation_at_fermi_level_percent": -64, "with_spin_orbit": {"sizes_of_spin_moments_μB": {"Ta": 0.17, "Mn": 3.64, "Ni": {"from": 0.34, "to": 0.89}}, "net_spin_moment_μB_per_formula_unit": 10.92}, "without_it_on_the_same_k_points": {"sizes_of_spin_moments_μB": {"Ta": 0.17, "Mn": 3.64, "Ni": {"from": 0.34, "to": 0.9}}, "net_spin_moment_μB_per_formula_unit": 10.95}, "list_of_orders": [{"order": "parallel spins", "energy_meV_per_magnetic_atom": 0}, {"order": "spins opposed in none of the Mn–Mn pairs at 5.01 Å and half at 7.07 Å", "energy_meV_per_magnetic_atom": 19.4}, {"order": "parallel spins on Mn with Ni1, Ni2, Ni3 and Ni5 opposed", "energy_meV_per_magnetic_atom": 24}, {"order": "spins opposed in half of the Mn–Mn pairs at 5.01 Å and none at 7.07 Å", "energy_meV_per_magnetic_atom": 33}, {"order": "spins opposed in all of the Mn–Mn pairs at 5.01 Å and none at 7.07 Å", "energy_meV_per_magnetic_atom": 50}]}, "structure": {"cell": {"a": 5.014, "c": 7.065}, "sites": [["Ta", "1a", 0, 0, 0], ["Mn", "1c", 0.5, 0.5, 0], ["Ni", "1b", 0, 0, 0.5], ["Ni", "1d", 0.5, 0.5, 0.5], ["Ni", "2e", 0, 0.5, 0.5], ["Ni", "2f", 0, 0.5, 0], ["Ni", "8r", 0.2514, 0.2514, 0.2581]], "relaxed_in": "r²SCAN", "starting_structure": "a calculated one from the Alexandria database"}, "ground_state": {"method": "r²SCAN", "program": "dft", "energy_above_hull_meV_per_atom": 43}, "notes_on_the_results": {"notes": ["By their coarse meshes of k-points, the list's energies can be several meV off.", "The polarisation is averaged over about 0.1 eV, and is negative since it favours the minority spin.", "This is the lowest state found from eight collinear starts. The list's distances and energies, per magnetic atom, are from rougher runs with fewer k-points, on the structure relaxed from parallel spins. With the two compared states relaxed and with the full k-points, the best other state (spins opposed in half of the pairs at 5.01 Å and none at 7.07 Å) lies 12.2 meV per magnetic atom higher. The list leaves out further states, from +37 up. The atoms that count as magnetic here are all of the Mn and 6/7 of the Ni."]}}